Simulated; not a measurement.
{"formula": "Ti5NbZn6", "space_group": "Immm", "property": "electric field gradients and quadrupole couplings", "method": {"name": "r²SCAN", "program": "dft", "known_error": "In our tests on 74 crystals, none a known magnet or with a U, 83 quadrupole couplings lay typically 10% from the measured ones, but small ones can be far off, and in four salts with nearly degenerate d orbitals Fe's Mössbauer splittings were mostly 1.6 to 3 times too large."}, "notes": ["The gradients are for atoms at rest. Vzz is the tensor's principal value of largest size. A coupling is the size of eQVzz/h, for the isotope's tabulated quadrupole moment Q (Stone, IAEA, INDC(NDS)-0833, 2021). A site's number counts its element's sites in the structure's order.", "The remaining notes are on the crystal's structure and ground state.", "r²SCAN can give a metal moments that are too large, or that the real one lacks, and can choose the wrong order."], "caution": "The crystal's structure or ground state is in some doubt; see the notes after the results.", "structure": {"cell": {"a": 3.976, "b": 7.776, "c": 11.947}, "sites": [["Ti", "2a", 0, 0, 0], ["Ti", "4i", 0, 0, 0.3343], ["Ti", "4j", 0.5, 0, 0.1679], ["Nb", "2d", 0.5, 0, 0.5], ["Zn", "4h", 0, 0.2524, 0.5], ["Zn", "8l", 0, 0.2486, 0.1677]], "relaxed_in": "r²SCAN", "starting_structure": "a calculated one from the Alexandria database"}, "values": {"sites": {"Ti1": {"Vzz_1e21_V_per_m2": 1.81, "asymmetry": 0.1, "isotope": "49Ti", "quadrupole_coupling_size_MHz": 10.8, "highest_NQR_line_MHz": 2.31}, "Ti2": {"Vzz_1e21_V_per_m2": 2.73, "asymmetry": 0.03, "isotope": "49Ti", "quadrupole_coupling_size_MHz": 16.3, "highest_NQR_line_MHz": 3.49}, "Ti3": {"Vzz_1e21_V_per_m2": 1.89, "asymmetry": 0.13, "isotope": "49Ti", "quadrupole_coupling_size_MHz": 11.3, "highest_NQR_line_MHz": 2.42}, "Nb": {"Vzz_1e21_V_per_m2": 4.38, "asymmetry": 0.5, "Vzz_axis": "along b", "isotope": "93Nb", "quadrupole_coupling_size_MHz": 33.9, "highest_NQR_line_MHz": 5.54}, "Zn1": {"Vzz_1e21_V_per_m2": -4.44, "asymmetry": 0.31, "isotope": "67Zn", "quadrupole_coupling_size_MHz": 13.1, "highest_NQR_line_MHz": 3.86}, "Zn2": {"Vzz_1e21_V_per_m2": -4.45, "asymmetry": 0.14, "isotope": "67Zn", "quadrupole_coupling_size_MHz": 13.1, "highest_NQR_line_MHz": 3.92}}}, "ground_state": {"method": "r²SCAN", "program": "dft", "energy_above_hull_meV_per_atom": 14, "magnetic_order": "antiferromagnetic", "kind_of_order_is_decided_in_this_method": false}, "notes_on_the_results": {"notes": ["By Löwdin's projections, Nb's d orbitals hold 4.99 electrons, and dxy + dx²−y² − (dxz + dyz)/2 − dz² is +0.20, with z along the axis of Vzz. These counts move charge from anions to cations, so they compare only between sites with like neighbours, and to about 0.03 electron. A positive imbalance makes Vzz more positive, but uneven p orbitals, which aren't counted, often outweigh it.", "At Ti1, Ti2, Ti3, Zn1 and Zn2, a coarser mesh of k-points may change the gradient by up to a quarter, or by 0.04 × 10²¹ V/m² where it is small.", "The gradients are those of the magnetic state, whose order, uneven filling of the orbitals or slight distortion can give a site a gradient or an asymmetry that the structure's symmetry forbids. Where it makes a site's atoms differ, the largest is given. Vzz runs from −4.45 to −4.28 at Zn2. An NQR line leaves out the hyperfine field of that order, which would split it.", "The remaining notes are on the crystal's structure and ground state.", "The magnetic order is undecided, since the lowest states are too close to rank with confidence."]}, "run_times": {"this_property": ["r²SCAN single point with electric field gradients, 2 runs (24 atoms, spin-polarised): 2.0 min (320 k-points) and 2.5 min (540 k-points) on 16 vCPUs (AMD EPYC).", "r²SCAN single point (24 atoms, 320 k-points, spin-polarised): 2.2 min on 16 vCPUs (AMD EPYC).", "Together these used 1.8 vCPU-hours."]}}